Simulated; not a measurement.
{"formula": "CaBiAlO4", "space_group": "Cmcm", "property": "spin–orbit splittings at the band edges", "method": {"name": "r²SCAN with spin–orbit coupling", "program": "dft", "known_error": "In our tests on 11 semiconductors with no atom heavier than tellurium, r²SCAN's split-off energies were typically 5% under the measured ones (in Carrier and Wei, arXiv:cond-mat/0403409), while its gaps are usually too narrow, and its spin splittings have had only one test against measurement (Sakano et al., arXiv:1205.3005)."}, "notes": ["The bands, and so the gap, were made self-consistent with spin–orbit coupling, with no atom moved.", "The crystal has an inversion, which with time reversal keeps every level twofold, so no band's spins are split.", "Coordinates of k are in the reciprocal axes of the conventional cell.", "The remaining notes are on the crystal's structure and ground state.", "With spin–orbit coupling a gap in r²SCAN is usually too narrow, so it needn't be nearer the real one than the gap without."], "values": {"r²SCAN_gap_without_the_coupling_eV": 2.28, "r²SCAN_gap_with_the_coupling_eV": 1.79, "valence_top_at": "near k = (0.02, 1, 0.46)", "conduction_bottom_at": "zone-boundary point k = (0, 1, 0)", "valence_spin_splitting_meV": 0, "valence_spin_splitting_coefficient_α_eV_Å": 0, "conduction_spin_splitting_meV": 0, "conduction_spin_splitting_coefficient_α_eV_Å": 0}, "structure": {"cell": {"a": 5.912, "b": 9.34, "c": 7.184}, "sites": [["Ca", "4a", 0, 0, 0], ["Bi", "4c", 0, 0.3291, 0.25], ["Al", "4c", 0, 0.6476, 0.25], ["O", "8f", 0, 0.2458, 0.5533], ["O", "8g", 0.2268, 0.5175, 0.25]], "relaxed_in": "r²SCAN", "starting_structure": "a calculated one from the Alexandria database"}, "ground_state": {"method": "r²SCAN", "program": "dft", "energy_above_hull_meV_per_atom": 104, "magnetic_order": "none"}, "notes_on_the_results": {"notes": ["Without the coupling, the conduction edge at the zone-boundary point k = (0, 1, 0) has three levels within 935 meV. With it, the second pair of levels there lies 852 meV higher than the first, and the third 1.28 eV higher. The closest fit to one threefold level has a split-off energy of 790 meV. That doesn't count as a value, since levels so far apart may be unrelated, and fit by chance.", "Without the coupling, the valence edge isn't a threefold level that lies clear of the other bands, so it gets no split-off energy.", "The remaining notes are on the crystal's structure and ground state.", "Without spin–orbit coupling, a wide gap in r²SCAN of an oxide of Bi is typically within about 10% of the measured edge of absorption."]}, "run_times": {"this_property": ["r²SCAN+SOC single point with band energies (14 atoms, 48 k-points, with a search for the band edges over many further k-points): 14 s on 16 vCPUs (AMD EPYC)."]}}